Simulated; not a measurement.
{"formula": "ZnFe2O4", "space_group": "Fd-3m", "property": "shifts of the vibrations at Γ with pressure", "method": {"name": "harmonic modes at Γ, from force constants by displacements in r²SCAN+U, in cells with 2% less and more volume, with the shape and atoms relaxed, in the same magnetic order", "program": "The DFT code, with our own scripts for the modes and their slopes", "known_error": "We haven't tested a magnet's slopes against measurement, but in 14 insulators without moments, half of 62 measured slopes, all under 10 cm⁻¹ per GPa, were met within 0.4."}, "notes": ["A Grüneisen parameter is −d ln ν/d ln V, and a slope is that times the frequency over the bulk modulus, both at zero pressure and 0 K.", "In our tests, two codes' Grüneisen parameters differed by up to 0.15 for lines above 170 cm⁻¹, and mostly by up to 0.4 for those from 90 to 150, and none under 90 was compared. For a line near 90 cm⁻¹ that pressure softens fast, they were −5.9 and −4.4.", "Polar modes are taken at their transverse frequencies.", "The magnetic order lowers the symmetry, and so splits some lines. Their means are given.", "The remaining notes are on the crystal's structure and ground state.", "In our tests on oxides, the gap in r²SCAN with a U missed measured ones by 0.5 eV on average, and was about as often too wide as too narrow.", "r²SCAN+U can choose the wrong magnetic order, or give one to a crystal that really has none."], "structure": {"origin_choice": 2, "cell": {"a": 8.449}, "sites": [["Zn", "8a", 0.125, 0.125, 0.125], ["Fe", "16d", 0.5, 0.5, 0.5], ["O", "32e", 0.26, 0.26, 0.26]], "relaxed_in": "r²SCAN+U (U = 2.5 eV on Fe)", "starting_structure": "a measured one from the Crystallography Open Database"}, "values": {"highest_mode_slope_cm-1_per_GPa": 5.0, "highest_mode_gruneisen_parameter": 1.38, "least_gruneisen_parameter_of_modes_from_50_cm-1": 0.0, "modes": [{"frequency_cm-1": 125, "symmetry": "T2u", "allowed_in": "neither Raman nor infrared", "gruneisen_parameter": 0.0, "slope_cm-1_per_GPa": 0.0, "kinetic_energy_and_motion": "Fe 92%"}, {"frequency_cm-1": 168, "symmetry": "T1u", "allowed_in": "infrared", "gruneisen_parameter": 0.7, "slope_cm-1_per_GPa": 0.6, "kinetic_energy_and_motion": "Zn 53%, Fe 37%"}, {"frequency_cm-1": 176, "symmetry": "T2g", "allowed_in": "Raman", "gruneisen_parameter": 1.15, "slope_cm-1_per_GPa": 1.1, "kinetic_energy_and_motion": "Zn 95%"}, {"frequency_cm-1": 217, "symmetry": "Eu", "allowed_in": "neither Raman nor infrared", "gruneisen_parameter": 1.31, "slope_cm-1_per_GPa": 1.5, "kinetic_energy_and_motion": "Fe 99%"}, {"frequency_cm-1": 319, "symmetry": "T1u", "allowed_in": "infrared", "gruneisen_parameter": 2.02, "slope_cm-1_per_GPa": 3.5, "kinetic_energy_and_motion": "Fe 56%, O 30%"}, {"frequency_cm-1": 331, "symmetry": "T1g", "allowed_in": "neither Raman nor infrared", "gruneisen_parameter": 1.44, "slope_cm-1_per_GPa": 2.6, "kinetic_energy_and_motion": "O 100%; stretches Fe–O"}, {"frequency_cm-1": 357, "symmetry": "T1u", "allowed_in": "infrared", "gruneisen_parameter": 1.18, "slope_cm-1_per_GPa": 2.3, "kinetic_energy_and_motion": "O 49%, Fe 47%; stretches Fe–O"}, {"frequency_cm-1": 357, "symmetry": "Eg", "allowed_in": "Raman", "gruneisen_parameter": 1.23, "slope_cm-1_per_GPa": 2.4, "kinetic_energy_and_motion": "O 100%; stretches Fe–O"}, {"frequency_cm-1": 370, "symmetry": "T2u", "allowed_in": "neither Raman nor infrared", "gruneisen_parameter": 1.69, "slope_cm-1_per_GPa": 3.4, "kinetic_energy_and_motion": "O 92%; stretches Fe–O"}, {"frequency_cm-1": 419, "symmetry": "A2u", "allowed_in": "neither Raman nor infrared", "gruneisen_parameter": 0.79, "slope_cm-1_per_GPa": 1.8, "kinetic_energy_and_motion": "Fe 95%"}, {"frequency_cm-1": 448, "symmetry": "T2g", "allowed_in": "Raman", "gruneisen_parameter": 2.07, "slope_cm-1_per_GPa": 5.0, "kinetic_energy_and_motion": "O 95%"}, {"frequency_cm-1": 484, "symmetry": "Eu", "allowed_in": "neither Raman nor infrared", "gruneisen_parameter": 1.13, "slope_cm-1_per_GPa": 3.0, "kinetic_energy_and_motion": "O 99%; stretches Fe–O"}, {"frequency_cm-1": 523, "symmetry": "T1u", "allowed_in": "infrared", "gruneisen_parameter": 2.01, "slope_cm-1_per_GPa": 5.7, "kinetic_energy_and_motion": "O 84%; stretches Fe–O and Zn–O"}, {"frequency_cm-1": 573, "symmetry": "T2g", "allowed_in": "Raman", "gruneisen_parameter": 1.26, "slope_cm-1_per_GPa": 3.9, "kinetic_energy_and_motion": "O 99%; stretches Fe–O"}, {"frequency_cm-1": 638, "symmetry": "A2u", "allowed_in": "neither Raman nor infrared", "gruneisen_parameter": 1.58, "slope_cm-1_per_GPa": 5.5, "kinetic_energy_and_motion": "O 95%; stretches Fe–O and Zn–O"}, {"frequency_cm-1": 662, "symmetry": "A1g", "allowed_in": "Raman", "gruneisen_parameter": 1.38, "slope_cm-1_per_GPa": 5.0, "kinetic_energy_and_motion": "O 100%; stretches Zn–O and Fe–O"}], "bulk_modulus_GPa": 185}, "measured": ["Measured: bulk modulus 166 GPa (normal spinel, powder).", "Measured: bulk modulus 182.4 GPa (from ultrasonic elastic constants of Li et al.)."], "ground_state": {"method": "r²SCAN+U", "program": "dft", "energy_above_hull_meV_per_atom": 0, "magnetic_order": "antiferromagnetic"}, "notes_on_the_results": {"notes": ["A separate calculation of its harmonic spectrum, by frozen waves, found no imaginary mode at its own wavevectors."]}, "run_times": {"this_property": ["r²SCAN+U relaxation in a fixed cell, 5 runs (28 atoms, 150 k-points, spin-polarised): from 21 s (2 steps) to 44 s (3 steps) on 16 vCPUs (AMD EPYC), summing to 2.8 min.", "r²SCAN+U finite-difference Γ-point phonons with their ground state, 3 runs (28 atoms, 64 k-points, spin-polarised): 4.2 to 9.0 min each on 16 vCPUs (AMD EPYC), summing to 18 min.", "Together these used 5.4 vCPU-hours."]}}